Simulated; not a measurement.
{"formula": "Pt3As2", "space_group": "Ibam", "property": "optical response and colour of a metal", "method": {"name": "r²SCAN", "program": "dft", "known_error": "In our tests on 21 metals, its reflectance near 633 nm missed the measured one by 4 percentage points in the median, but by 19 to 28 in copper, TiN and AuAl₂, and in an earlier test by 38 in VN."}, "notes": ["The spectrum is that of independent particles, without local fields or spin–orbit coupling. The free electrons' damping isn't calculated, but taken as 0.1 eV. The transitions between bands are smeared by 0.1 eV, and their lifetimes, which would smooth peaks and dips, are left out.", "A reflectance is a flat surface's at normal incidence, and the colour is that of its mirror reflection in daylight. They and ε are means over polarisations. The film is free-standing and has that mean ε, and the sunlight is AM1.5G. The sphere is far smaller than the wavelength, and a value for a range is a mean over photon energy.", "The lowest plasmon is taken as the first energy at which ε₁ rises through zero with an ε₂ under 2, or under 5 if that zero is sharp. The strongest peak of energy loss can lie far higher. Over 8 eV ε₁ often grazes zero, so the plasmon can be many eV wide, and another zero could have counted. Its energy hasn't been tested against measurement."], "values": {"unscreened_plasma_energy_of_free_electrons_eV": 3.7, "least_unscreened_plasma_energy_over_polarisations_eV": 3.32, "polarisation_of_plasmon_and_onset": "along c", "lowest_plasmon_eV": 19.45, "interband_onset_eV": null, "reflectance_percent": {"450 nm": 49, "550 nm": 51, "633 nm": 58, "650 nm": 59}, "permittivity_at_633_nm": {"ε1": -4.5, "ε2": 21}, "interband_ε2": {"0.5 eV": 50, "0.75 eV": 47, "1 eV": 46, "1.25 eV": 42, "1.5 eV": 33, "2 eV": 19, "3 eV": 16, "5 eV": 9.3}, "plasmonic_quality_−ε1/ε2_at_633_nm": 0.22, "colour_CIELAB": {"L*": 77, "a*": 3, "b*": 2, "C*": 4}, "sunlight_absorbed_by_an_opaque_piece_percent": 41, "daylight_through_a_10_nm_film_percent": 25, "width_of_hyperbolic_range_eV": 0.0, "absorption_of_a_small_sphere_in_water_um2_per_um3": {"400 to 700 nm": 14, "700 to 1350 nm": 4.1}, "mean_interband_ε2_from_800_to_2500_nm": 43}, "structure": {"cell": {"a": 6.147, "b": 10.527, "c": 5.219}, "sites": [["Pt", "4a", 0, 0, 0.25], ["Pt", "8j", 0.1128, 0.3838, 0], ["As", "8j", 0.2292, 0.1559, 0]], "relaxed_in": "r²SCAN", "starting_structure": "a guess, made by putting other elements into another crystal's structure, and relaxing or resizing it with learned potentials"}, "ground_state": {"method": "r²SCAN", "program": "dft", "energy_above_hull_meV_per_atom": 59, "magnetic_order": "none"}, "notes_on_the_results": {"notes": ["The free electrons' plasma energy is 3.70 eV (3.3 along a, 3.8 along b and 4.0 along c). The plasmon is given for light polarised along c, where the crystal conducts best. That polarisation's ε₁ first rises through zero at 0.78 eV, but with an ε₂ of 49 that is too damped to count as a plasmon. The lowest zero that is sharp, or has little loss, is the plasmon at 19.45 eV.", "For light polarised along c, the ε₂ of the transitions between bands is already over 1 at 0.3 eV, the lowest energy that is looked at, so no onset is given. A clear window, in which it stays under 1 just above the plasmon, is looked for only where the plasmon lies under 5 eV.", "At 633 nm, by axis, ε is −1.7 + 20i along a, −9.6 + 24i along b and −2.3 + 17i along c. Depending on the polarisation, it reflects 55% along a, 65% along b and 54% along c, a contrast of 11 points.", "The absorption of a small sphere of it in water has no strong, clear peak between 0.5 and 5 eV, but rises to 53 μm² per μm³ by 5 eV. The sphere's plasmon needs ε₁ near −3.5 and a small ε₂.", "From 2.05 eV to 4.32 eV, ε₁ is negative for one polarisation and positive for another, and that is the widest of several such stretches. But to count as hyperbolic it has to be larger in size than ε₂ in both, and no such range is 0.05 eV wide. Within that stretch it comes nearest at 2.23 eV, where ε is 2.6 + 18i along a, −5.9 + 18i along b and 5.0 + 14i along c."]}, "run_times": {"this_property": ["r²SCAN single point with independent-particle optics (10 atoms, 432 k-points, 166 bands, k·p interpolation between the k-points): 2.2 min on 4 vCPUs (AMD EPYC)."]}}